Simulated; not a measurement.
{"material": "HfW₂ on AlP(110)", "family": "metallic compounds on III–V and II–VI semiconductors", "design": {"semiconductor": "AlP", "face": "(110)", "contact": "HfW2"}, "name": "HfW₂ on AlP(110)", "semiconductor": "AlP", "semiconductor_face": "(110)", "contact": "HfW2", "contact_structure": "relaxed from COD 1538989", "contact_space_group": "Fd-3m", "spin": "none, so any magnetic order is left out", "terminating_element": null, "segregated_element": null, "method": "Periodic cells of alternating semiconductor and contact, each with two interfaces and its own orientation of the contact, which takes the strain. The learned potential PET-MAD chose each cell's endings and arrangement. Our DFT code then relaxed all but the semiconductor's middle in r²SCAN (PAW, 480 eV). A barrier joins r²SCAN's Fermi level to the bulk's HSE06 band edges through the electrostatic potential in that middle, with spin–orbit coupling in the valence edge. It and the interface energy are means of the cell's two interfaces. The interface energy is against the bulk semiconductor and the strained contact, whose strain energy is the learned potential's, at the chemical potentials given, which are in the middle of any range that is left free, and against the pure element for any added atoms. That with no reservoir has each cell at the potentials that favour it least, of those that the two crystals allow. A relaxation has settled once its forces are under 0.12 eV/Å and the next step promises under 0.03 eV, or once they are under 0.35 eV/Å and two steps have gained under 0.03 eV.", "check_against_measurements": {"summary": "This method failed its comparison with measurements on such contacts. Against 47 published barriers of cleanly laid contacts on III–V crystals, nearly all pure metals and two on an antimony-covered face, it was 0.30 eV off (root mean square), and 0.19 eV too low on average. The difference between two contacts on one crystal was 0.22 eV off, which is worse than the 0.17 eV of predicting none, though the difference between two semiconductors under one metal did beat that. These compounds, the ordered alloys and interface energies are unchecked. So these values are this method's, and aren't known to be a real contact's.", "properties": {}}, "notes": ["every interface is clean and at 0 K; the search lets the outer 3 to 4 Å of each crystal mix, which for a reactive metal can take up most or all of the contact, as that may be only 11 Å thick", "the search is short and can miss the lowest arrangement, and the barriers have no image lowering or band bending", "the k-mesh is shifted to leave out the zone's centre, so states at a band's very edge aren't sampled; a negative barrier means that the Fermi level lies in the band, and its size is rough", "VASP supplied the band edges' small steps from the k-mesh to the true extrema, and the spin–orbit shift"], "caution": "Some of these results are doubtful; see the notes after them.", "electron_barrier_eV": 0.58, "hole_barrier_eV": 1.68, "hse06_band_gap_eV": 2.26, "interface_energy_J_per_m2": 0.81, "interface_energy_with_no_reservoir_J_per_m2": 1.15, "values_are": "means over the cells", "cells_without_a_result": 0, "barrier_standard_error_eV": 0.08, "barrier_standard_error_is": "from the 0.14 eV by which such a contact's cells usually scatter", "chemical_potentials_against_the_elements_eV": {"Al": -0.75, "P": -0.75, "Hf": -0.25, "W": -0.12}, "cells": [{"contact_face": "(110)", "contact_strains_percent": [2.0, 2.0], "area_angstrom2": 42.3, "formula": "Al25Hf13P27W19", "electron_barrier_eV": 0.44, "hole_barrier_eV": 1.81, "interface_energy_J_per_m2": 0.66, "rough_electron_barriers_at_the_semiconductors_upper_and_lower_faces_from_the_field_in_its_middle_eV": [0.3, 0.59], "k_mesh": [6, 4, 1], "largest_force_eV_per_angstrom": 0.069, "relaxation_settled": true, "thickest_mixed_layer_angstrom": 2.0, "contact_atoms": 32, "contact_atoms_over_3.6_angstrom_from_the_semiconductors": 18, "structure_from_the_learned_potential": {"lattice_angstrom": [[0.0, 5.472, 0.0], [-7.738, 0.0, 0.0], [-0.768, -2.503, 38.946]], "species": ["Hf", "W", "Hf", "W", "W", "W", "Al", "Hf", "Hf", "W", "P", "Al", "P", "P", "Al", "P", "P", "Al", "Al", "P", "Al", "P", "Al", "P", "Al", "P", "Al", "P", "Al", "P", "Al", "P", "Al", "P", "Al", "P", "Al", "P", "Al", "P", "Al", "P", "Al", "P", "Al", "P", "Al", "P", "Al", "P", "P", "P", "Al", "Al", "Al", "P", "Al", "P", "Hf", "P", "Hf", "Al", "Hf", "P", "W", "W", "Hf", "W", "W", "Hf", "W", "W", "Hf", "W", "Hf", "W", "W", "W", "Hf", "W", "Hf", "W", "W", "W"], "cartesian_positions_angstrom": [[0.019, 4.636, -15.919], [-4.796, 0.539, -15.905], [-1.915, 1.896, -15.884], [-4.792, 3.266, -15.887], [-6.732, 1.848, -14.519], [-2.868, 4.689, -14.531], [-0.962, 3.276, -13.454], [-5.854, 4.631, -13.422], [-3.854, 1.973, -13.26], [-0.914, 0.519, -13.205], [-3.671, 4.728, -12.155], [-6.704, 2.16, -11.909], [-1.878, 1.944, -11.546], [-7.619, 4.502, -11.549], [-3.857, 5.458, -9.856], [-5.799, 1.428, -9.776], [-1.903, 1.279, -9.462], [-7.667, 5.466, -9.452], [-5.772, 2.712, -7.77], [-3.9, 4.143, -7.838], [-1.969, 2.809, -7.671], [-7.706, 4.046, -7.63], [-3.875, -0.015, -5.822], [-5.784, 1.369, -5.82], [0.013, 0.02, -5.764], [-1.946, 1.361, -5.806], [-1.935, 2.736, -3.869], [-3.869, 4.104, -3.869], [-5.804, 2.736, -3.869], [0.0, 4.104, -3.869], [0.0, 0.0, -1.935], [-1.935, 1.368, -1.935], [-3.869, 0.0, -1.935], [-5.804, 1.368, -1.935], [-5.804, 2.736, 0.0], [0.0, 4.104, 0.0], [-1.935, 2.736, 0.0], [-3.869, 4.104, 0.0], [-3.869, 0.0, 1.935], [-5.804, 1.368, 1.935], [0.0, 0.0, 1.935], [-1.935, 1.368, 1.935], [-1.935, 2.736, 3.869], [-3.869, 4.104, 3.869], [-5.804, 2.736, 3.869], [0.0, 4.104, 3.869], [0.002, 0.017, 5.765], [-1.942, 1.365, 5.82], [-3.878, -0.001, 5.802], [-5.802, 1.371, 5.82], [-7.725, 4.102, 7.676], [-3.893, 4.108, 7.779], [-1.942, 2.774, 7.72], [-5.809, 2.707, 7.77], [-0.025, 5.504, 9.54], [-1.9, 1.464, 9.709], [-3.831, 5.29, 9.866], [-5.827, 1.363, 9.788], [-3.845, 2.518, 10.946], [-0.651, 4.434, 11.481], [-0.883, 1.994, 12.457], [-5.589, 0.766, 12.619], [-2.872, 4.89, 12.656], [-5.404, 3.657, 12.968], [-7.504, 4.794, 13.705], [-3.617, 2.139, 13.714], [-6.551, 2.128, 15.075], [-1.686, 3.479, 15.078], [-1.7, 0.744, 15.087], [-4.596, 4.898, 15.206], [-3.631, 2.137, 16.411], [-7.493, 4.863, 16.409], [-2.658, 4.867, 17.755], [-5.572, 0.771, 17.743], [-0.725, 2.129, 17.739], [-5.568, 3.498, 17.74], [-7.504, 4.867, 19.069], [-3.63, 2.131, 19.072], [-6.537, 2.131, 20.389], [-1.699, 3.499, 20.402], [-4.598, 4.869, 20.397], [-1.697, 0.762, 20.405], [-3.627, 2.135, 21.734], [-7.511, 4.864, 21.731]]}, "structure_relaxed_in_r2scan": {"lattice_angstrom": [[0.0, 5.472, 0.0], [-7.738, 0.0, 0.0], [-0.821, -2.511, 38.921]], "species": ["Hf", "W", "Hf", "W", "W", "W", "Al", "Hf", "Hf", "W", "P", "Al", "P", "P", "Al", "P", "P", "Al", "Al", "P", "Al", "P", "Al", "P", "Al", "P", "Al", "P", "Al", "P", "Al", "P", "Al", "P", "Al", "P", "Al", "P", "Al", "P", "Al", "P", "Al", "P", "Al", "P", "Al", "P", "Al", "P", "P", "P", "Al", "Al", "Al", "P", "Al", "P", "Hf", "P", "Hf", "Al", "Hf", "P", "W", "W", "Hf", "W", "W", "Hf", "W", "W", "Hf", "W", "Hf", "W", "W", "W", "Hf", "W", "Hf", "W", "W", "W"], "cartesian_positions_angstrom": [[0.062, 4.657, -15.93], [-4.76, 0.546, -15.921], [-1.886, 1.89, -15.89], [-4.758, 3.277, -15.888], [-6.693, 1.866, -14.549], [-2.859, 4.712, -14.531], [-0.943, 3.282, -13.47], [-5.862, 4.621, -13.463], [-3.807, 1.954, -13.282], [-0.864, 0.523, -13.263], [-3.76, 4.576, -12.118], [-6.683, 2.149, -11.915], [-1.82, 1.889, -11.568], [-7.631, 4.503, -11.564], [-3.885, 5.448, -9.885], [-5.818, 1.427, -9.758], [-1.922, 1.262, -9.475], [-7.678, 5.468, -9.459], [-5.784, 2.718, -7.773], [-3.908, 4.15, -7.836], [-1.983, 2.799, -7.699], [-7.724, 4.046, -7.632], [-3.882, -0.013, -5.836], [-5.793, 1.374, -5.813], [0.003, 0.024, -5.778], [-1.955, 1.37, -5.802], [-1.935, 2.736, -3.869], [-3.869, 4.104, -3.869], [-5.804, 2.736, -3.869], [0.0, 4.104, -3.869], [0.0, 0.0, -1.935], [-1.935, 1.368, -1.935], [-3.869, 0.0, -1.935], [-5.804, 1.368, -1.935], [-5.804, 2.736, 0.0], [0.0, 4.104, 0.0], [-1.935, 2.736, 0.0], [-3.869, 4.104, 0.0], [-3.869, 0.0, 1.935], [-5.804, 1.368, 1.935], [0.0, 0.0, 1.935], [-1.935, 1.368, 1.935], [-1.935, 2.736, 3.869], [-3.869, 4.104, 3.869], [-5.804, 2.736, 3.869], [0.0, 4.104, 3.869], [0.031, 0.011, 5.784], [-1.918, 1.364, 5.807], [-3.863, 0.006, 5.808], [-5.782, 1.383, 5.819], [-7.68, 4.102, 7.698], [-3.848, 4.107, 7.76], [-1.901, 2.776, 7.712], [-5.763, 2.701, 7.795], [0.01, 5.489, 9.583], [-1.842, 1.49, 9.681], [-3.7, 5.284, 9.83], [-5.738, 1.31, 9.774], [-3.804, 2.501, 10.999], [-0.716, 4.428, 11.494], [-0.951, 2.01, 12.526], [-5.635, 0.761, 12.666], [-2.865, 4.893, 12.721], [-5.436, 3.656, 12.986], [-7.526, 4.756, 13.736], [-3.711, 2.128, 13.765], [-6.586, 2.129, 15.111], [-1.731, 3.48, 15.134], [-1.745, 0.748, 15.115], [-4.633, 4.918, 15.223], [-3.656, 2.146, 16.436], [-7.522, 4.869, 16.4], [-2.686, 4.871, 17.758], [-5.603, 0.768, 17.762], [-0.762, 2.119, 17.737], [-5.601, 3.496, 17.751], [-7.53, 4.852, 19.056], [-3.664, 2.123, 19.079], [-6.566, 2.117, 20.382], [-1.729, 3.492, 20.388], [-4.624, 4.861, 20.389], [-1.717, 0.753, 20.389], [-3.635, 2.131, 21.724], [-7.536, 4.867, 21.709]]}}, {"contact_face": "(100)", "contact_strains_percent": [2.0, -3.8], "area_angstrom2": 84.7, "formula": "Al51Hf23P53W36", "electron_barrier_eV": 0.64, "hole_barrier_eV": 1.62, "interface_energy_J_per_m2": 0.88, "k_mesh": [4, 2, 1], "largest_force_eV_per_angstrom": 0.038, "relaxation_settled": true, "thickest_mixed_layer_angstrom": 1.9, "contact_atoms": 59, "contact_atoms_over_3.6_angstrom_from_the_semiconductors": 33, "structure_from_the_learned_potential": {"lattice_angstrom": [[-7.738, 0.0, 0.0], [-3.869, -10.944, 0.0], [-2.843, -4.067, 36.886]], "species": ["W", "W", "W", "W", "W", "W", "Hf", "Hf", "Hf", "W", "W", "W", "W", "W", "W", "Hf", "Hf", "Hf", "P", "P", "P", "P", "Al", "Al", "P", "Al", "Al", "Hf", "P", "P", "P", "Al", "Al", "Al", "P", "Al", "P", "Al", "Al", "P", "Al", "P", "P", "Al", "P", "Al", "P", "Al", "P", "Al", "P", "Al", "P", "Al", "P", "Al", "P", "Al", "P", "Al", "P", "Al", "P", "Al", "P", "Al", "P", "Al", "P", "Al", "P", "Al", "P", "Al", "P", "Al", "P", "Al", "P", "Al", "P", "Al", "P", "Al", "P", "Al", "P", "Al", "P", "Al", "P", "Al", "P", "Al", "P", "Al", "P", "Al", "P", "P", "P", "Al", "P", "Al", "P", "Al", "Al", "Al", "P", "Al", "Al", "P", "P", "P", "Al", "Al", "Hf", "P", "P", "Al", "Al", "Al", "P", "P", "Hf", "Hf", "Hf", "W", "W", "W", "W", "W", "W", "Hf", "Hf", "Hf", "W", "W", "W", "W", "W", "W", "Hf", "Hf", "Hf", "W", "W", "W", "W", "W", "W", "Hf", "Hf", "Hf", "W", "W", "W", "W", "W", "W", "Hf", "Hf", "Hf"], "cartesian_positions_angstrom": [[-9.038, -5.517, -15.472], [-3.269, -7.316, -15.48], [-5.217, -9.156, -15.479], [-3.266, -0.028, -15.474], [-5.185, -1.86, -15.46], [-7.08, -3.696, -15.446], [-8.141, -8.288, -14.602], [-0.352, -0.956, -14.61], [-4.189, -4.558, -14.545], [-3.152, -1.84, -13.591], [-1.292, -3.691, -13.55], [-5.269, -0.03, -13.538], [-3.295, -9.142, -13.537], [-5.254, -7.362, -13.495], [-7.099, -5.46, -13.388], [-2.235, -6.398, -12.751], [-6.171, -10.108, -12.593], [-6.137, -2.714, -12.531], [-7.44, -7.616, -12.193], [-4.866, -5.371, -12.129], [-1.147, -1.781, -12.051], [-7.309, -0.151, -12.063], [-3.306, -3.593, -11.695], [-9.179, -9.093, -11.696], [-4.228, -1.031, -11.548], [-4.042, -8.121, -11.226], [-8.149, -4.321, -11.018], [-6.259, -6.506, -10.293], [-6.09, -3.826, -9.95], [-5.702, -9.451, -9.753], [-2.279, -4.016, -9.62], [-3.349, -6.057, -9.822], [-7.617, 0.077, -9.644], [-3.773, 0.034, -9.491], [-9.55, -9.558, -9.428], [-5.916, -2.752, -7.856], [-7.629, -6.748, -7.899], [-2.018, -2.73, -7.658], [-5.818, -8.245, -7.626], [-7.823, -1.365, -7.787], [-9.549, -8.1, -7.628], [-3.935, -1.408, -7.673], [-3.87, -6.878, -7.664], [-7.67, -5.495, -5.855], [-9.679, -9.565, -5.786], [-3.868, -5.432, -5.779], [-5.822, -9.636, -5.768], [-3.912, -0.012, -5.77], [-5.793, -4.064, -5.861], [0.003, -0.014, -5.814], [-1.89, -4.138, -5.79], [-5.804, -2.736, -3.869], [-7.738, -6.84, -3.869], [-1.935, -2.736, -3.869], [-3.869, -6.84, -3.869], [-5.804, -8.208, -3.869], [-3.869, -1.368, -3.869], [-9.673, -8.208, -3.869], [-7.738, -1.368, -3.869], [-3.869, 0.0, -1.935], [-5.804, -4.104, -1.935], [0.0, 0.0, -1.935], [-1.935, -4.104, -1.935], [-3.869, -5.472, -1.935], [-5.804, -9.576, -1.935], [-7.738, -5.472, -1.935], [-9.673, -9.576, -1.935], [-5.804, -8.208, 0.0], [-3.869, -1.368, 0.0], [-9.673, -8.208, 0.0], [-7.738, -1.368, 0.0], [-1.935, -2.736, 0.0], [-3.869, -6.84, 0.0], [-5.804, -2.736, 0.0], [-7.738, -6.84, 0.0], [-3.869, -5.472, 1.935], [-5.804, -9.576, 1.935], [-7.738, -5.472, 1.935], [-9.673, -9.576, 1.935], [0.0, 0.0, 1.935], [-1.935, -4.104, 1.935], [-3.869, 0.0, 1.935], [-5.804, -4.104, 1.935], [-1.935, -2.736, 3.869], [-3.869, -6.84, 3.869], [-5.804, -2.736, 3.869], [-7.738, -6.84, 3.869], [-9.673, -8.208, 3.869], [-7.738, -1.368, 3.869], [-5.804, -8.208, 3.869], [-3.869, -1.368, 3.869], [-0.035, 0.032, 5.789], [-1.94, -4.141, 5.805], [-3.851, 0.039, 5.753], [-5.807, -4.144, 5.803], [-7.746, -5.507, 5.829], [-9.664, -9.571, 5.831], [-3.861, -5.495, 5.813], [-5.815, -9.528, 5.8], [-3.873, -1.375, 7.621], [-7.858, -1.425, 7.652], [-5.841, -2.605, 7.582], [-3.831, -6.903, 7.743], [-5.804, -8.182, 7.745], [-7.705, -6.773, 7.881], [-2.026, -2.827, 7.757], [-9.618, -8.246, 7.806], [-7.677, -5.064, 9.602], [-5.831, -9.706, 9.541], [-3.831, -0.162, 9.607], [-7.82, -0.152, 9.617], [-5.896, -3.481, 9.696], [-9.706, -9.809, 9.702], [-2.059, -4.098, 9.805], [-3.471, -6.251, 9.976], [-10.759, -8.446, 11.356], [-4.113, -4.071, 11.499], [-3.396, -1.419, 11.616], [-6.845, -5.494, 11.747], [-6.279, -2.317, 11.832], [-6.045, -9.392, 11.866], [-7.973, -7.766, 12.005], [-7.884, -0.594, 12.063], [-2.462, -5.688, 12.531], [-8.996, -10.486, 12.759], [-1.313, -3.211, 12.795], [-4.961, -6.845, 12.859], [-2.18, -0.47, 13.603], [-4.115, -9.593, 13.643], [-4.283, -2.295, 13.73], [-6.118, -4.095, 13.747], [-9.899, -7.765, 13.79], [-8.076, -5.914, 13.832], [-7.05, -1.387, 14.673], [-7.02, -8.688, 14.679], [-3.262, -4.954, 14.848], [-2.231, -2.258, 15.61], [-4.149, -0.456, 15.604], [-9.95, -9.608, 15.655], [-6.083, -5.943, 15.681], [-8.045, -4.078, 15.686], [-4.148, -7.77, 15.68], [-8.995, -6.845, 16.639], [-5.146, -3.171, 16.628], [-5.118, -10.497, 16.577], [-8.021, -9.587, 17.558], [-4.162, -5.931, 17.596], [-8.031, -2.261, 17.564], [-6.092, -0.455, 17.562], [-6.096, -7.77, 17.57], [-2.23, -4.081, 17.586], [-3.183, -8.675, 18.544], [-7.068, -5.014, 18.544], [-3.2, -1.357, 18.524], [-6.102, -9.579, 19.494], [-2.224, -5.934, 19.499], [-6.104, -2.276, 19.493], [-0.292, -0.45, 19.494], [-8.021, -7.755, 19.508], [-4.159, -4.099, 19.495], [-5.112, -6.845, 20.452], [-1.282, -3.188, 20.446], [-8.996, -10.487, 20.497]]}, "structure_relaxed_in_r2scan": {"lattice_angstrom": [[-7.738, 0.0, 0.0], [-3.869, -10.944, 0.0], [-2.811, -4.05, 36.916]], "species": ["W", "W", "W", "W", "W", "W", "Hf", "Hf", "Hf", "W", "W", "W", "W", "W", "W", "Hf", "Hf", "Hf", "P", "P", "P", "P", "Al", "Al", "P", "Al", "Al", "Hf", "P", "P", "P", "Al", "Al", "Al", "P", "Al", "P", "Al", "Al", "P", "Al", "P", "P", "Al", "P", "Al", "P", "Al", "P", "Al", "P", "Al", "P", "Al", "P", "Al", "P", "Al", "P", "Al", "P", "Al", "P", "Al", "P", "Al", "P", "Al", "P", "Al", "P", "Al", "P", "Al", "P", "Al", "P", "Al", "P", "Al", "P", "Al", "P", "Al", "P", "Al", "P", "Al", "P", "Al", "P", "Al", "P", "Al", "P", "Al", "P", "Al", "P", "P", "P", "Al", "P", "Al", "P", "Al", "Al", "Al", "P", "Al", "Al", "P", "P", "P", "Al", "Al", "Hf", "P", "P", "Al", "Al", "Al", "P", "P", "Hf", "Hf", "Hf", "W", "W", "W", "W", "W", "W", "Hf", "Hf", "Hf", "W", "W", "W", "W", "W", "W", "Hf", "Hf", "Hf", "W", "W", "W", "W", "W", "W", "Hf", "Hf", "Hf", "W", "W", "W", "W", "W", "W", "Hf", "Hf", "Hf"], "cartesian_positions_angstrom": [[-9.062, -5.508, -15.499], [-3.304, -7.343, -15.514], [-5.247, -9.151, -15.49], [-3.308, -0.031, -15.512], [-5.204, -1.863, -15.506], [-7.125, -3.693, -15.471], [-8.167, -8.266, -14.609], [-0.377, -0.949, -14.616], [-4.22, -4.568, -14.604], [-3.209, -1.846, -13.621], [-1.321, -3.687, -13.554], [-5.257, -0.024, -13.577], [-3.315, -9.147, -13.552], [-5.295, -7.377, -13.508], [-7.124, -5.434, -13.418], [-2.308, -6.394, -12.813], [-6.229, -10.087, -12.566], [-6.12, -2.737, -12.498], [-7.469, -7.554, -12.162], [-4.869, -5.382, -12.151], [-1.228, -1.72, -12.077], [-7.277, -0.187, -12.096], [-3.311, -3.615, -11.706], [-9.182, -9.074, -11.724], [-4.252, -1.052, -11.547], [-4.098, -8.118, -11.235], [-8.216, -4.297, -11.042], [-6.258, -6.49, -10.273], [-6.152, -3.797, -9.976], [-5.677, -9.471, -9.734], [-2.315, -4.025, -9.62], [-3.475, -6.02, -9.89], [-7.591, 0.053, -9.677], [-3.732, -0.0, -9.517], [-9.511, -9.584, -9.462], [-5.897, -2.757, -7.863], [-7.604, -6.769, -7.871], [-2.0, -2.739, -7.672], [-5.771, -8.24, -7.62], [-7.804, -1.362, -7.794], [-9.543, -8.105, -7.661], [-3.917, -1.41, -7.672], [-3.839, -6.862, -7.679], [-7.659, -5.499, -5.858], [-9.673, -9.562, -5.793], [-3.851, -5.44, -5.796], [-5.81, -9.635, -5.761], [-3.905, -0.008, -5.78], [-5.781, -4.066, -5.855], [0.011, -0.014, -5.823], [-1.876, -4.135, -5.785], [-5.804, -2.736, -3.869], [-7.738, -6.84, -3.869], [-1.935, -2.736, -3.869], [-3.869, -6.84, -3.869], [-5.804, -8.208, -3.869], [-3.869, -1.368, -3.869], [-9.673, -8.208, -3.869], [-7.738, -1.368, -3.869], [-3.869, 0.0, -1.935], [-5.804, -4.104, -1.935], [0.0, 0.0, -1.935], [-1.935, -4.104, -1.935], [-3.869, -5.472, -1.935], [-5.804, -9.576, -1.935], [-7.738, -5.472, -1.935], [-9.673, -9.576, -1.935], [-5.804, -8.208, 0.0], [-3.869, -1.368, 0.0], [-9.673, -8.208, 0.0], [-7.738, -1.368, 0.0], [-1.935, -2.736, 0.0], [-3.869, -6.84, 0.0], [-5.804, -2.736, 0.0], [-7.738, -6.84, 0.0], [-3.869, -5.472, 1.935], [-5.804, -9.576, 1.935], [-7.738, -5.472, 1.935], [-9.673, -9.576, 1.935], [0.0, 0.0, 1.935], [-1.935, -4.104, 1.935], [-3.869, 0.0, 1.935], [-5.804, -4.104, 1.935], [-1.935, -2.736, 3.869], [-3.869, -6.84, 3.869], [-5.804, -2.736, 3.869], [-7.738, -6.84, 3.869], [-9.673, -8.208, 3.869], [-7.738, -1.368, 3.869], [-5.804, -8.208, 3.869], [-3.869, -1.368, 3.869], [-0.033, 0.027, 5.803], [-1.932, -4.149, 5.794], [-3.843, 0.045, 5.756], [-5.808, -4.144, 5.792], [-7.739, -5.515, 5.842], [-9.662, -9.566, 5.829], [-3.861, -5.495, 5.815], [-5.808, -9.519, 5.809], [-3.852, -1.394, 7.597], [-7.853, -1.445, 7.653], [-5.822, -2.621, 7.591], [-3.837, -6.885, 7.746], [-5.802, -8.182, 7.773], [-7.703, -6.764, 7.895], [-2.017, -2.868, 7.773], [-9.628, -8.237, 7.81], [-7.646, -5.064, 9.643], [-5.855, -9.748, 9.54], [-3.876, -0.186, 9.582], [-7.814, -0.166, 9.611], [-5.884, -3.475, 9.717], [-9.714, -9.81, 9.67], [-2.027, -4.111, 9.841], [-3.448, -6.204, 9.964], [-10.688, -8.396, 11.33], [-4.124, -4.069, 11.564], [-3.5, -1.379, 11.618], [-6.793, -5.537, 11.768], [-6.259, -2.306, 11.844], [-6.041, -9.371, 11.845], [-7.952, -7.733, 12.021], [-7.857, -0.619, 12.059], [-2.471, -5.626, 12.604], [-9.027, -10.466, 12.762], [-1.343, -3.201, 12.774], [-4.904, -6.85, 12.87], [-2.196, -0.454, 13.61], [-4.125, -9.595, 13.656], [-4.264, -2.295, 13.763], [-6.14, -4.085, 13.767], [-9.918, -7.745, 13.786], [-8.088, -5.882, 13.844], [-7.052, -1.362, 14.704], [-7.019, -8.683, 14.713], [-3.272, -4.942, 14.902], [-2.238, -2.237, 15.629], [-4.16, -0.453, 15.626], [-9.946, -9.583, 15.648], [-6.098, -5.929, 15.7], [-8.044, -4.064, 15.698], [-4.142, -7.768, 15.678], [-9.002, -6.83, 16.647], [-5.155, -3.155, 16.652], [-5.116, -10.489, 16.575], [-8.018, -9.572, 17.565], [-4.166, -5.921, 17.608], [-8.032, -2.246, 17.574], [-6.096, -0.436, 17.57], [-6.092, -7.758, 17.576], [-2.234, -4.066, 17.603], [-3.18, -8.662, 18.55], [-7.071, -4.994, 18.552], [-3.2, -1.344, 18.541], [-6.089, -9.559, 19.502], [-2.23, -5.915, 19.518], [-6.105, -2.25, 19.507], [-0.291, -0.438, 19.5], [-8.02, -7.749, 19.508], [-4.161, -4.084, 19.514], [-5.113, -6.829, 20.46], [-1.276, -3.168, 20.456], [-8.992, -10.473, 20.499]]}}, {"contact_face": "(100)", "contact_strains_percent": [2.0, -3.8], "area_angstrom2": 84.7, "formula": "Al49Hf23P52W36", "electron_barrier_eV": 0.66, "hole_barrier_eV": 1.6, "interface_energy_J_per_m2": 0.89, "rough_electron_barriers_at_the_semiconductors_upper_and_lower_faces_from_the_field_in_its_middle_eV": [0.75, 0.57], "k_mesh": [6, 2, 1], "largest_force_eV_per_angstrom": 0.042, "relaxation_settled": true, "thickest_mixed_layer_angstrom": 1.0, "contact_atoms": 59, "contact_atoms_over_3.6_angstrom_from_the_semiconductors": 33, "structure_from_the_learned_potential": {"lattice_angstrom": [[0.0, 5.472, 0.0], [-15.477, 0.0, 0.0], [-5.249, -2.646, 36.173]], "species": ["W", "W", "W", "W", "W", "W", "Hf", "Hf", "Hf", "W", "W", "W", "W", "W", "W", "Hf", "Hf", "Hf", "P", "P", "P", "P", "Al", "P", "Hf", "P", "Al", "P", "P", "Al", "Al", "Al", "Al", "P", "P", "Al", "Al", "Al", "P", "P", "Al", "P", "Al", "P", "Al", "P", "Al", "P", "Al", "P", "Al", "P", "Al", "P", "Al", "P", "Al", "P", "Al", "P", "Al", "P", "Al", "P", "Al", "P", "Al", "P", "Al", "P", "Al", "P", "Al", "P", "Al", "P", "Al", "P", "Al", "P", "Al", "P", "Al", "P", "Al", "P", "Al", "P", "Al", "P", "Al", "P", "Al", "P", "Al", "P", "P", "P", "P", "P", "Al", "Al", "Al", "Al", "Al", "Al", "Al", "P", "P", "Al", "P", "P", "Al", "Al", "Hf", "P", "Al", "Al", "P", "P", "P", "Hf", "Hf", "Hf", "W", "W", "W", "W", "W", "W", "Hf", "Hf", "Hf", "W", "W", "W", "W", "W", "W", "Hf", "Hf", "Hf", "W", "W", "W", "W", "W", "W", "Hf", "Hf", "Hf", "W", "W", "W", "W", "W", "W", "Hf", "Hf", "Hf"], "cartesian_positions_angstrom": [[-5.107, 0.855, -14.902], [-2.504, 0.835, -14.875], [-10.268, 0.892, -14.835], [-7.683, 0.904, -14.84], [-12.839, 0.923, -14.807], [-15.399, 0.912, -14.773], [-6.373, 3.64, -13.983], [-11.476, 3.618, -13.947], [-1.242, 3.571, -13.895], [-3.839, 2.219, -13.024], [-8.963, 4.973, -12.937], [-14.113, 5.012, -12.894], [-3.82, 4.959, -12.899], [-8.944, 2.263, -12.856], [-14.141, 2.256, -12.606], [-11.64, 0.908, -12.063], [-1.378, 0.763, -12.057], [-6.337, 0.937, -12.051], [-12.41, 3.795, -11.554], [-7.477, 3.672, -11.441], [-5.122, 3.513, -11.427], [-0.156, 3.879, -11.396], [-2.428, 3.383, -11.152], [-9.336, 0.772, -10.792], [-10.136, 3.592, -10.578], [-13.539, 1.471, -10.01], [-3.861, 5.501, -9.99], [-1.927, 1.456, -9.582], [-5.903, 1.158, -9.512], [-15.343, 5.496, -9.56], [-7.624, 5.119, -9.487], [-11.283, 0.871, -9.207], [-13.491, 2.834, -7.949], [-11.592, 4.323, -7.88], [-3.884, 4.111, -7.894], [-9.932, 2.619, -7.66], [-5.795, 2.679, -7.715], [-1.944, 2.789, -7.653], [-15.464, 4.124, -7.686], [-7.868, 3.866, -7.588], [-11.639, 0.017, -5.784], [-13.512, 1.465, -5.914], [-7.742, -0.026, -5.788], [-9.691, 1.316, -5.737], [-3.863, -0.054, -5.859], [-5.79, 1.324, -5.792], [0.049, 0.051, -5.775], [-1.935, 1.349, -5.792], [-9.673, 2.736, -3.869], [-11.608, 4.104, -3.869], [-5.804, 2.736, -3.869], [-7.738, 4.104, -3.869], [-1.935, 2.736, -3.869], [-3.869, 4.104, -3.869], [-13.542, 2.736, -3.869], [0.0, 4.104, -3.869], [-7.738, 0.0, -1.935], [-9.673, 1.368, -1.935], [-3.869, 0.0, -1.935], [-5.804, 1.368, -1.935], [0.0, 0.0, -1.935], [-1.935, 1.368, -1.935], [-11.608, 0.0, -1.935], [-13.542, 1.368, -1.935], [-5.804, 2.736, 0.0], [-7.738, 4.104, 0.0], [-1.935, 2.736, 0.0], [-3.869, 4.104, 0.0], [-13.542, 2.736, 0.0], [0.0, 4.104, 0.0], [-9.673, 2.736, 0.0], [-11.608, 4.104, 0.0], [-3.869, 0.0, 1.935], [-5.804, 1.368, 1.935], [0.0, 0.0, 1.935], [-1.935, 1.368, 1.935], [-11.608, 0.0, 1.935], [-13.542, 1.368, 1.935], [-7.738, 0.0, 1.935], [-9.673, 1.368, 1.935], [-1.935, 2.736, 3.869], [-3.869, 4.104, 3.869], [-13.542, 2.736, 3.869], [0.0, 4.104, 3.869], [-9.673, 2.736, 3.869], [-11.608, 4.104, 3.869], [-5.804, 2.736, 3.869], [-7.738, 4.104, 3.869], [-0.006, 0.004, 5.783], [-1.938, 1.366, 5.798], [-11.61, -0.002, 5.804], [-13.542, 1.365, 5.835], [-7.74, 0.002, 5.786], [-9.679, 1.366, 5.837], [-3.874, 0.006, 5.786], [-5.808, 1.366, 5.8], [-15.486, 4.107, 7.708], [-7.741, 4.105, 7.712], [-3.875, 4.092, 7.716], [-11.613, 4.073, 7.767], [-1.942, 2.732, 7.72], [-5.808, 2.732, 7.723], [-13.587, 2.734, 7.767], [-9.64, 2.732, 7.772], [-3.876, 5.386, 9.673], [-15.482, 5.363, 9.716], [-7.747, 5.357, 9.721], [-1.924, 1.341, 9.635], [-5.829, 1.339, 9.64], [-11.622, 5.405, 9.706], [-13.581, 1.441, 9.812], [-9.652, 1.436, 9.82], [-8.912, 3.537, 11.256], [-14.331, 3.547, 11.26], [-11.624, 2.436, 11.403], [-3.884, 3.788, 11.538], [-6.454, 2.292, 11.758], [-1.313, 2.292, 11.759], [-11.627, 5.288, 12.15], [-6.579, 5.384, 12.357], [-1.198, 5.387, 12.359], [-3.889, 0.92, 12.777], [-14.219, 0.912, 12.748], [-9.033, 0.907, 12.749], [-12.916, 3.708, 13.585], [-10.334, 3.707, 13.584], [-5.2, 3.733, 13.617], [-2.572, 3.733, 13.619], [-7.747, 3.665, 13.685], [-0.027, 3.67, 13.688], [-11.624, 1.019, 14.625], [-6.455, 1.025, 14.714], [-1.314, 1.03, 14.714], [-3.885, 2.351, 15.565], [-3.885, 5.096, 15.59], [-9.052, 2.312, 15.571], [-14.193, 2.319, 15.575], [-9.065, 5.061, 15.577], [-14.183, 5.069, 15.581], [-1.307, 3.731, 16.526], [-11.627, 3.71, 16.505], [-6.463, 3.724, 16.525], [-0.02, 0.972, 17.504], [-10.336, 0.964, 17.474], [-5.175, 0.983, 17.514], [-12.914, 0.972, 17.482], [-7.752, 0.956, 17.5], [-2.601, 0.988, 17.51], [-14.207, 3.711, 18.455], [-9.044, 3.694, 18.438], [-3.889, 3.723, 18.483], [-11.63, 2.338, 19.396], [-6.46, 2.329, 19.428], [-1.314, 2.351, 19.412], [-11.637, 5.076, 19.392], [-6.449, 5.07, 19.436], [-1.318, 5.085, 19.434], [-14.203, 0.983, 20.367], [-9.045, 0.949, 20.341], [-3.888, 0.999, 20.445]]}, "structure_relaxed_in_r2scan": {"lattice_angstrom": [[0.0, 5.472, 0.0], [-15.477, 0.0, 0.0], [-5.225, -2.67, 36.191]], "species": ["W", "W", "W", "W", "W", "W", "Hf", "Hf", "Hf", "W", "W", "W", "W", "W", "W", "Hf", "Hf", "Hf", "P", "P", "P", "P", "Al", "P", "Hf", "P", "Al", "P", "P", "Al", "Al", "Al", "Al", "P", "P", "Al", "Al", "Al", "P", "P", "Al", "P", "Al", "P", "Al", "P", "Al", "P", "Al", "P", "Al", "P", "Al", "P", "Al", "P", "Al", "P", "Al", "P", "Al", "P", "Al", "P", "Al", "P", "Al", "P", "Al", "P", "Al", "P", "Al", "P", "Al", "P", "Al", "P", "Al", "P", "Al", "P", "Al", "P", "Al", "P", "Al", "P", "Al", "P", "Al", "P", "Al", "P", "Al", "P", "P", "P", "P", "P", "Al", "Al", "Al", "Al", "Al", "Al", "Al", "P", "P", "Al", "P", "P", "Al", "Al", "Hf", "P", "Al", "Al", "P", "P", "P", "Hf", "Hf", "Hf", "W", "W", "W", "W", "W", "W", "Hf", "Hf", "Hf", "W", "W", "W", "W", "W", "W", "Hf", "Hf", "Hf", "W", "W", "W", "W", "W", "W", "Hf", "Hf", "Hf", "W", "W", "W", "W", "W", "W", "Hf", "Hf", "Hf"], "cartesian_positions_angstrom": [[-5.113, 0.864, -14.906], [-2.536, 0.84, -14.864], [-10.271, 0.901, -14.82], [-7.697, 0.919, -14.843], [-12.864, 0.933, -14.78], [-15.419, 0.91, -14.775], [-6.38, 3.661, -13.983], [-11.485, 3.644, -13.961], [-1.268, 3.557, -13.926], [-3.866, 2.21, -13.0], [-8.974, 5.004, -12.92], [-14.124, 5.0, -12.837], [-3.827, 4.953, -12.892], [-8.956, 2.268, -12.83], [-14.162, 2.236, -12.643], [-11.652, 0.928, -12.021], [-1.409, 0.742, -12.066], [-6.318, 0.947, -12.058], [-12.403, 3.81, -11.554], [-7.468, 3.668, -11.443], [-5.192, 3.523, -11.395], [-0.226, 3.842, -11.416], [-2.464, 3.33, -11.131], [-9.376, 0.797, -10.731], [-10.136, 3.639, -10.592], [-13.526, 1.479, -9.99], [-3.875, 5.514, -10.053], [-1.897, 1.432, -9.577], [-5.908, 1.148, -9.502], [-15.318, 5.489, -9.592], [-7.642, 5.122, -9.498], [-11.296, 0.898, -9.144], [-13.455, 2.822, -7.942], [-11.568, 4.316, -7.886], [-3.863, 4.129, -7.894], [-9.92, 2.62, -7.631], [-5.776, 2.694, -7.737], [-1.929, 2.793, -7.665], [-15.435, 4.113, -7.702], [-7.866, 3.86, -7.596], [-11.632, 0.011, -5.793], [-13.508, 1.456, -5.901], [-7.734, -0.03, -5.802], [-9.685, 1.308, -5.715], [-3.857, -0.043, -5.867], [-5.786, 1.336, -5.8], [0.054, 0.044, -5.793], [-1.925, 1.356, -5.794], [-9.673, 2.736, -3.869], [-11.608, 4.104, -3.869], [-5.804, 2.736, -3.869], [-7.738, 4.104, -3.869], [-1.935, 2.736, -3.869], [-3.869, 4.104, -3.869], [-13.542, 2.736, -3.869], [0.0, 4.104, -3.869], [-7.738, 0.0, -1.935], [-9.673, 1.368, -1.935], [-3.869, 0.0, -1.935], [-5.804, 1.368, -1.935], [0.0, 0.0, -1.935], [-1.935, 1.368, -1.935], [-11.608, 0.0, -1.935], [-13.542, 1.368, -1.935], [-5.804, 2.736, 0.0], [-7.738, 4.104, 0.0], [-1.935, 2.736, 0.0], [-3.869, 4.104, 0.0], [-13.542, 2.736, 0.0], [0.0, 4.104, 0.0], [-9.673, 2.736, 0.0], [-11.608, 4.104, 0.0], [-3.869, 0.0, 1.935], [-5.804, 1.368, 1.935], [0.0, 0.0, 1.935], [-1.935, 1.368, 1.935], [-11.608, 0.0, 1.935], [-13.542, 1.368, 1.935], [-7.738, 0.0, 1.935], [-9.673, 1.368, 1.935], [-1.935, 2.736, 3.869], [-3.869, 4.104, 3.869], [-13.542, 2.736, 3.869], [0.0, 4.104, 3.869], [-9.673, 2.736, 3.869], [-11.608, 4.104, 3.869], [-5.804, 2.736, 3.869], [-7.738, 4.104, 3.869], [-0.005, 0.021, 5.78], [-1.943, 1.373, 5.796], [-11.608, 0.011, 5.805], [-13.535, 1.378, 5.824], [-7.736, 0.02, 5.781], [-9.681, 1.379, 5.825], [-3.87, -0.004, 5.811], [-5.797, 1.373, 5.796], [-15.481, 4.12, 7.683], [-7.738, 4.118, 7.684], [-3.871, 4.104, 7.752], [-11.608, 4.116, 7.765], [-1.934, 2.736, 7.734], [-5.808, 2.737, 7.733], [-13.574, 2.764, 7.758], [-9.644, 2.76, 7.762], [-3.874, 5.423, 9.726], [-15.398, 5.364, 9.702], [-7.817, 5.359, 9.707], [-1.875, 1.308, 9.631], [-5.871, 1.31, 9.629], [-11.612, 5.397, 9.758], [-13.576, 1.51, 9.81], [-9.651, 1.503, 9.815], [-8.982, 3.544, 11.252], [-14.256, 3.549, 11.261], [-11.62, 2.301, 11.501], [-3.878, 3.689, 11.513], [-6.43, 2.251, 11.756], [-1.331, 2.255, 11.759], [-11.629, 5.265, 12.191], [-6.569, 5.368, 12.399], [-1.206, 5.381, 12.421], [-3.878, 0.846, 12.822], [-14.218, 0.899, 12.829], [-9.027, 0.902, 12.822], [-12.907, 3.675, 13.635], [-10.334, 3.672, 13.625], [-5.19, 3.708, 13.653], [-2.578, 3.708, 13.66], [-7.75, 3.641, 13.7], [-0.018, 3.648, 13.71], [-11.621, 0.977, 14.677], [-6.454, 1.009, 14.751], [-1.309, 1.015, 14.768], [-3.882, 2.336, 15.593], [-3.883, 5.06, 15.64], [-9.039, 2.299, 15.587], [-14.206, 2.313, 15.597], [-9.056, 5.036, 15.617], [-14.188, 5.044, 15.626], [-1.308, 3.718, 16.569], [-11.624, 3.692, 16.54], [-6.461, 3.708, 16.554], [-0.011, 0.972, 17.541], [-10.334, 0.949, 17.506], [-5.163, 0.967, 17.547], [-12.914, 0.961, 17.516], [-7.75, 0.953, 17.528], [-2.599, 0.978, 17.551], [-14.207, 3.701, 18.479], [-9.037, 3.672, 18.445], [-3.88, 3.713, 18.503], [-11.624, 2.325, 19.412], [-6.455, 2.311, 19.448], [-1.311, 2.344, 19.456], [-11.632, 5.068, 19.421], [-6.445, 5.052, 19.454], [-1.311, 5.076, 19.464], [-14.191, 0.968, 20.399], [-9.04, 0.929, 20.359], [-3.876, 0.991, 20.466]]}}], "notes_on_the_results": {"notes": ["in cell 1 the two interfaces together are rich in the semiconductor's anions, as the search could choose among a face's endings and add atoms; a real contact with fewer to draw on could have another barrier", "in 2 of its 3 cells the two crystals have mixed, so the interface isn't abrupt: the barrier there is that of the mixed layer found, and not of the contact's own crystal and face, and the interface energy includes the heat of that reaction, as far as this thin cell and short search let it go", "the search could add or remove atoms at the chemical potentials given, as if from a reservoir, and the interface energy includes what that gained; had the two crystals been their only source, with pure elements left over, the same cells would give 1.15 J/m², or less if those elements reacted in turn"]}, "run_times": ["structure search with the learned potential PET-MAD, 3 runs (84 to 163 atoms): 414 to 1,342 s each on 16 vCPUs (AMD EPYC).", "r²SCAN relaxation in our DFT code, 3 runs (84 to 163 atoms): 69 to 278 s each on 16 vCPUs (AMD EPYC).", "r²SCAN single point in our DFT code (84 atoms): 682 s on 16 vCPUs (Intel Xeon).", "r²SCAN single point in our DFT code, 2 runs (160 to 163 atoms): 274 to 352 s each on 16 vCPUs (AMD EPYC, Intel Xeon)."]}